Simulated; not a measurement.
{"formula": "ZrCo6Ga6", "space_group": "Immm", "property": "orbital make-up of the electronic states", "method": {"name": "r²SCAN, with Löwdin's projections of the states", "program": "our DFT code", "known_error": "In our tests on 61 crystals, our DFT code and VASP agreed within 0.05 eV on a centre and 1 point on a share nine times in ten, but another choice of orbitals often changes a share by 10 to 60% of itself, and typically moves a centre by 0.1 eV, or by 0.3 for an early metal's d and 0.7 for a metal's p."}, "notes": ["Our DFT code projects the states on free atoms' orbitals, made orthogonal by Löwdin's method, and our own script averages over energy, so counts and shares are approximate.", "A shell's centre is the mean energy of the middle 80% of its filled states, over all its element's atoms, and its marks are the means around their 10% and 90% points. Its count includes its share of the bonds, so a formally empty shell has one too.", "Energies are from the Fermi level, and states are counted down to −12 eV, or −17 for Zr 4d, Ga 4s and Ga 4p. A shell may have gaps between its marks, so its centre is a mean and needn't be a level. Weight in a distant band can pull a mark far out, and the centre too.", "Densities of states are of both spins, and are converged to about 5%, except beside narrow peaks and in dips. Those at the Fermi level are averaged over about 0.1 eV, so beside a steep edge they take in its tail.", "The rest of the states lies in shells that aren't named, such as most elements' outer s, or in no orbital, as between the atoms. Most metals' empty p shells aren't projected on, so their neighbours' counts and shares take in part of that weight.", "The remaining notes are on the crystal's structure and ground state.", "r²SCAN can give a metal moments that are too large, or that the real one lacks, and can choose the wrong order."], "structure": {"cell": {"a": 4.936, "b": 8.322, "c": 8.453}, "sites": [["Zr", "2a", 0, 0, 0], ["Co", "4h", 0, 0.2614, 0.5], ["Co", "8k", 0.25, 0.25, 0.25], ["Ga", "4g", 0, 0.3401, 0], ["Ga", "4i", 0, 0, 0.3443], ["Ga", "4j", 0.5, 0, 0.1844]], "relaxed_in": "r²SCAN", "starting_structure": "a calculated one from the Alexandria database"}, "values": {"filled_shells": {"Zr 4d": {"electrons_per_atom": 3.2, "centre_eV": -2.7, "lower_mark_eV": -6.7, "upper_mark_eV": -0.5}, "Co 3d": {"electrons_per_atom": 7.8, "centre_eV": -2.83, "lower_mark_eV": -4.7, "upper_mark_eV": -1.0}, "Ga 4s": {"electrons_per_atom": 1.1, "centre_eV": -7.13, "lower_mark_eV": -10.5, "upper_mark_eV": -2.9}, "Ga 4p": {"electrons_per_atom": 2.4, "centre_eV": -4.08, "lower_mark_eV": -8.7, "upper_mark_eV": -1.0}}, "states_at_the_fermi_level_per_eV_per_atom": 0.25, "mean_states_per_eV_per_atom_in_ranges_from_the_fermi_level": {"−1.5 to 0 eV": 0.59, "−0.3 to 0 eV": 0.35, "0 to 0.3 eV": 0.63, "0 to 1.5 eV": 0.7}, "shares_at_the_fermi_level_percent": {"Co 3d": 67, "Ga 4p": 14, "Zr 4d": 13, "Ga 4s": 2, "the rest": 4}, "states_at_the_fermi_level_per_eV_per_atom_of_its_element": {"Zr 4d": 0.41, "Co 3d": 0.36, "Ga 4s": 0.011, "Ga 4p": 0.078}}, "ground_state": {"method": "r²SCAN", "program": "our DFT code", "energy_above_hull_meV_per_atom": 0, "magnetic_order": "antiferromagnetic"}, "notes_on_the_results": {"notes": ["Within 1.5 eV of the Fermi level the density of states, per eV and atom and averaged over about 0.1 eV, is highest (1.29) at +0.60 eV. It stays above half of that from +0.12 to +0.88 eV. Within 1.5 eV of the Fermi level it is lowest (0.23) at −0.05 eV."]}, "run_times": {"this_property": ["Our DFT code, r²SCAN single point with density of states (26 atoms, 175 k-points, 832-point k-mesh for the density of states, spin-polarised): 2.0 min on 16 vCPUs (AMD EPYC)."]}}